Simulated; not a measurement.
{"series": "Mo through openings in monolayer 1T-HfS₂", "what_changes": "the opening", "about": "These values are gathered from the members' own records, and the series may have further members that aren't given here. A pair of members is compared in the methods that have both. The methods disagree on it if two put it in opposite orders, each by more than any stated margin, and it's otherwise too close to tell if one is within that margin. Signs are counted likewise. A percentage is null where the mean size is within the margin. Agreement between methods doesn't show that they're right.", "quantities": [{"quantity": "the barrier for one neutral atom to pass through, from where it lands on the upper face (0 where it falls into the opening; a low one can hide a deep trap, as it leaves out the energy to get away), in eV", "methods_and_checks": ["Plane-wave PAW DFT in our DFT code, on a neutral, free-standing sheet. r²SCAN+rVV10 (in TaS₂ and NbS₂, rev-vdW-DF2) relaxed the minima and paths, which the learned potential PET-MAD-S 1.6 proposed, and the other functionals are single points at its structures. The barriers are unchecked, as we found no measured one for a metal's passage through a known opening. Against related measurements, mostly on supported sheets or bulk crystals, r²SCAN+rVV10 missed two of our marks. Taking a top under the free atom's energy plus 0.3 eV as passable, it gave 4 of 5 reported outcomes (3 of them inferred with DFT's help), but not the only one that was blocked, Au at bilayer silica. For K on graphene it gave a binding 46% (0.46 eV) stronger, and a height just over 7% lower, than those on graphite, against marks of 25% and 7%. It met our marks on 6 bond lengths in graphene's holes (1.2% off on average; 4 are EXAFS fits of N-doped carbon powders) and on adatoms' sites and magnetism (5 of 6 right, but not Co's site). The search can miss a lower path or minimum. A second one, with other random starts and twice the effort, moved 5 of 58 random cases' barriers by over 0.1 eV: one down by 0.4 eV (53%), and four up by 8 to 14%. Another learned potential led DFT to a barrier over 0.1 eV lower in 2 of 27 (by 4 to 5%), and to such a deeper minimum in 1 of 28 (by 7% of its binding). Cells about twice as large moved 10 barriers by 0.05 eV on average (1.5% of their mean, but 45% of the smallest), and their binding energies by up to 7%, though the cases that depend most on the k-mesh weren't among them. In 4 cases VASP, on the same structures, differed by up to 0.02 eV in the barrier (at most 8%) and up to 0.13 eV in the binding energy (29% of that one)."], "members": [{"member": "no defect", "note": "The finer k-mesh moved r²SCAN+rVV10's binding energy from 3.46 to 3.06 eV, so it probably depends on the cell's size too.", "r²SCAN+rVV10": 2.85, "HSE06+rVV10": 2.91, "rev-vdW-DF2": 2.53, "RPBE": 2.6}, {"member": "one S vacancy in the upper face", "note": "In r²SCAN+rVV10 the cell's moment is 0 μB at the upper landing and 2 at the top, so the barrier assumes that the spin changes freely on the way.", "r²SCAN+rVV10": 2.54, "HSE06+rVV10": 2.71, "rev-vdW-DF2": 2.15, "RPBE": 2.28}, {"member": "two S vacancies, one in each face and as close as they can be", "note": "In r²SCAN+rVV10 the cell's moment is 2 μB at the upper landing and 0 at the top, so the barrier assumes that the spin changes freely on the way. The finer k-mesh moved r²SCAN+rVV10's binding energy from 3.71 to 4.04 eV, so it probably depends on the cell's size too.", "r²SCAN+rVV10": 1.57, "HSE06+rVV10": 1.69, "rev-vdW-DF2": 1.41, "RPBE": 1.57}], "agreement": {"margin": 0.1, "all methods": {"on_each_member's_sign": {"agree": 3, "disagree": 0}, "on_each_pair's_order": {"agree": 3, "disagree": 0}}, "HSE06+rVV10 against r²SCAN+rVV10": {"on_each_member's_sign": {"agree": 3, "disagree": 0}, "on_each_pair's_order": {"agree": 3, "disagree": 0}, "mean_difference": 0.117, "mean_absolute_difference_as_percent_of_the_mean_size": 5.0, "mean_absolute_difference_in_changes_between_members_as_percent_of_their_mean_size": 8.6}, "rev-vdW-DF2 against r²SCAN+rVV10": {"on_each_member's_sign": {"agree": 3, "disagree": 0}, "on_each_pair's_order": {"agree": 3, "disagree": 0}, "mean_difference": -0.29, "mean_absolute_difference_as_percent_of_the_mean_size": 12.5, "mean_absolute_difference_in_changes_between_members_as_percent_of_their_mean_size": 18.0}, "RPBE against r²SCAN+rVV10": {"on_each_member's_sign": {"agree": 3, "disagree": 0}, "on_each_pair's_order": {"agree": 3, "disagree": 0}, "mean_difference": -0.17, "mean_absolute_difference_as_percent_of_the_mean_size": 7.3, "mean_absolute_difference_in_changes_between_members_as_percent_of_their_mean_size": 20.3}}}, {"quantity": "the atom's binding energy in the deepest minimum that was found at the opening with the sheet's atoms in their places, from the free atom (positive where it binds), in eV", "methods_and_checks": ["Plane-wave PAW DFT in our DFT code, on a neutral, free-standing sheet. r²SCAN+rVV10 (in TaS₂ and NbS₂, rev-vdW-DF2) relaxed the minima and paths, which the learned potential PET-MAD-S 1.6 proposed, and the other functionals are single points at its structures. The barriers are unchecked, as we found no measured one for a metal's passage through a known opening. Against related measurements, mostly on supported sheets or bulk crystals, r²SCAN+rVV10 missed two of our marks. Taking a top under the free atom's energy plus 0.3 eV as passable, it gave 4 of 5 reported outcomes (3 of them inferred with DFT's help), but not the only one that was blocked, Au at bilayer silica. For K on graphene it gave a binding 46% (0.46 eV) stronger, and a height just over 7% lower, than those on graphite, against marks of 25% and 7%. It met our marks on 6 bond lengths in graphene's holes (1.2% off on average; 4 are EXAFS fits of N-doped carbon powders) and on adatoms' sites and magnetism (5 of 6 right, but not Co's site). The search can miss a lower path or minimum. A second one, with other random starts and twice the effort, moved 5 of 58 random cases' barriers by over 0.1 eV: one down by 0.4 eV (53%), and four up by 8 to 14%. Another learned potential led DFT to a barrier over 0.1 eV lower in 2 of 27 (by 4 to 5%), and to such a deeper minimum in 1 of 28 (by 7% of its binding). Cells about twice as large moved 10 barriers by 0.05 eV on average (1.5% of their mean, but 45% of the smallest), and their binding energies by up to 7%, though the cases that depend most on the k-mesh weren't among them. In 4 cases VASP, on the same structures, differed by up to 0.02 eV in the barrier (at most 8%) and up to 0.13 eV in the binding energy (29% of that one)."], "members": [{"member": "no defect", "note": "The finer k-mesh moved r²SCAN+rVV10's binding energy from 3.46 to 3.06 eV, so it probably depends on the cell's size too.", "r²SCAN+rVV10": 3.06, "HSE06+rVV10": 3.06, "rev-vdW-DF2": 4.15, "RPBE": 3.1}, {"member": "one S vacancy in the upper face", "r²SCAN+rVV10": 3.69, "HSE06+rVV10": 3.89, "rev-vdW-DF2": 4.34, "RPBE": 3.35}, {"member": "two S vacancies, one in each face and as close as they can be", "note": "The finer k-mesh moved r²SCAN+rVV10's binding energy from 3.71 to 4.04 eV, so it probably depends on the cell's size too.", "r²SCAN+rVV10": 4.04, "HSE06+rVV10": 4.17, "rev-vdW-DF2": 4.59, "RPBE": 3.61}], "agreement": {"margin": 0.1, "all methods": {"on_each_member's_sign": {"agree": 3, "disagree": 0}, "on_each_pair's_order": {"agree": 3, "disagree": 0}}, "HSE06+rVV10 against r²SCAN+rVV10": {"on_each_member's_sign": {"agree": 3, "disagree": 0}, "on_each_pair's_order": {"agree": 3, "disagree": 0}, "mean_difference": 0.11, "mean_absolute_difference_as_percent_of_the_mean_size": 3.1, "mean_absolute_difference_in_changes_between_members_as_percent_of_their_mean_size": 20.4}, "rev-vdW-DF2 against r²SCAN+rVV10": {"on_each_member's_sign": {"agree": 3, "disagree": 0}, "on_each_pair's_order": {"agree": 3, "disagree": 0}, "mean_difference": 0.763, "mean_absolute_difference_as_percent_of_the_mean_size": 21.2, "mean_absolute_difference_in_changes_between_members_as_percent_of_their_mean_size": 55.1}, "RPBE against r²SCAN+rVV10": {"on_each_member's_sign": {"agree": 3, "disagree": 0}, "on_each_pair's_order": {"agree": 3, "disagree": 0}, "mean_difference": -0.243, "mean_absolute_difference_as_percent_of_the_mean_size": 7.5, "mean_absolute_difference_in_changes_between_members_as_percent_of_their_mean_size": 48.0}}}]}